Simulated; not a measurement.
{"material": "amorphous SiO₂/largely crystalline HfO₂ with an oxide layer of 50% Be and 50% Ra", "family": "dipole layers between amorphous silica and largely crystalline hafnia", "design": {"dopant": "Ra", "codopant": "Be", "share": 50}, "added_cations_1e14_per_cm2": {"Be": 3.63, "Ra": 3.63}, "method": "Learned potentials made this structure. NEP89 quenched the two films, and PET-MAD relaxed them, and then, with every mass set to 25 u, melted the middle of the stack at 5000 K, held it at 3200 K for 4.5 ps, cooled it to 1400 K in 9 ps and then to 100 K, and relaxed it. r²SCAN at 500 eV (PAW, Γ point, dipole correction) then relaxed it for up to 12 steps, towards 0.12 eV/Å. Atoms tagged 0 stayed where the potentials put them, and those tagged 2 moved as one body. The undoped stacks' and crystalline oxides' values were calculated beforehand in the DFT code, with the same PAW files. A threshold shift is the vacuum step of a blank, which is the same stack with a layer of HfO₂, less this stack's.", "check_against_measurements": "This method missed its check: for six elements, differences between mean shifts were 0.32 V off, where 0.25 was allowed and predicting no change gives 0.44. That supports a large change's direction, and not its size. The other quantities are unchecked. No measured shift was compared for Be. No measured shift was compared for Ra.", "limits": "There is no silicon channel, gate metal or fixed charge, and the layer was put at the interface by hand. The potentials have no explicit long-range electrostatics. PET-MAD's energies favour large dipoles more than r²SCAN's do, so it probably exaggerates differences between layers. The slab's free faces can set its gap. The melt's height is fixed by an assumed volume for each oxide, which the added thickness mostly repeats.", "note": "This is one small glass. Its step scatters from glass to glass by 0.6 to 1.2 V, depending on the layer, so only the mean of many is a prediction. A state's shares are as the DFT code divides it among the atoms, and another division would give other shares.", "zero_of_the_shifts": "The blank only adds HfO₂ to HfO₂, which should shift nothing, yet its vacuum step lies 0.26 ± 0.05 V from that of the stack with no layer, for an unknown cause. So the zero of these shifts is unsure by about that much, and those from the blank were mostly more negative than the measured ones.", "threshold_shift_of_all_cells_V": {"mean": -0.628, "standard_error": 0.077, "cells": 128, "mean_from_the_stack_with_no_layer": -0.363}, "r2SCAN": {"vacuum_step_hafnia_less_silica_eV": -0.348, "slab_gap_eV": 4.167, "highest_filled_state_shares": {"Si": 0.0, "O": 0.94, "Hf": 0.05, "Be": 0.0, "Ra": 0.01}, "lowest_empty_state_shares": {"Si": 0.05, "O": 0.6, "Hf": 0.14, "Be": 0.01, "Ra": 0.2}, "threshold_shift_V": -1.057, "largest_force_left_eV_per_angstrom": 0.079, "dopants": {"Be": {"effective_coordination_number": 2.68, "oxygen_bond_angstrom": 1.535, "share_of_its_oxygens_on_Si": 0.73, "share_of_its_oxygens_on_Hf": 0.27}, "Ra": {"effective_coordination_number": 5.35, "oxygen_bond_angstrom": 2.778, "share_of_its_oxygens_on_Si": 0.6, "share_of_its_oxygens_on_Hf": 0.5}}, "Si_O_Si_bridges": 42, "oxygens_on_one_Si": 12, "O_O_bonds": 0}, "structure_from_the_learned_potentials": {"cell_angstrom": [10.5, 10.5, 29.0], "elements": "Si O Si O O Si Si O Si O O O O Si O Si O O O O Si O Si O O Si Si Si O O O O Si O O Si O O O Si O O O Si O Si O O O O O O O Si Si O O O O O O O Si Si Si O Si O O Si O O O Hf O O O Hf Hf O Hf O O O O O O O O O O Hf O O O Hf O O O Hf O O O O O Hf O O O Hf O Hf O Hf Hf O Hf O O O O O Hf Hf O Hf Hf O O O Hf O Hf Hf O O Hf O O O Hf O Hf Hf O Be O Be O O O O Ra Be Ra Be O O Ra Ra", "tags": "0000110001101111111110100001111010101101010011010100110011100000000011001221112122121221222111111121221122212212212212111222111122122112212221111111111111111111", "positions_angstrom": [[4.75, 7.036, 8.682], [2.42, 5.132, 5.936], [0.911, 1.338, 6.201], [9.968, 1.146, 5.432], [5.427, 2.815, 13.241], [7.23, 5.514, 9.301], [4.015, 5.354, 6.314], [6.361, 6.863, 8.892], [9.177, 10.267, 5.865], [0.541, 9.065, 9.801], [4.902, 0.607, 12.01], [8.077, 5.046, 8.035], [3.979, 4.93, 12.754], [4.74, 10.197, 10.66], [2.855, 2.269, 12.636], [9.562, 9.514, 10.296], [4.522, 7.043, 10.29], [4.486, 2.9, 10.729], [4.509, 0.584, 9.307], [2.434, 7.416, 9.331], [1.279, 3.792, 9.623], [4.184, 5.686, 7.923], [3.171, 7.797, 10.736], [8.884, 2.545, 8.147], [4.571, 6.675, 5.526], [6.017, 2.934, 6.289], [1.333, 4.062, 6.53], [5.364, 4.44, 13.463], [9.5, 9.353, 11.917], [5.994, 9.251, 10.385], [3.359, 9.371, 10.897], [9.097, 10.41, 7.505], [9.836, 5.921, 10.503], [2.568, 8.235, 5.545], [10.225, 4.359, 10.087], [8.727, 3.839, 7.174], [5.261, 4.883, 15.024], [8.445, 8.634, 9.601], [7.56, 3.459, 6.084], [9.289, 7.927, 12.728], [10.188, 4.301, 6.536], [6.673, 5.178, 12.866], [1.618, 2.688, 5.695], [0.97, 7.788, 8.898], [0.006, 6.57, 9.21], [4.407, 2.15, 12.106], [4.386, 8.223, 7.622], [6.744, 1.725, 9.893], [6.209, 0.022, 7.541], [9.497, 0.638, 9.924], [0.701, 8.116, 7.363], [10.209, 9.089, 5.345], [2.118, 4.438, 10.88], [1.687, 3.089, 11.832], [6.171, 10.5, 5.911], [0.667, 1.459, 7.801], [8.232, 5.987, 10.472], [1.206, 2.324, 10.388], [2.559, 7.15, 12.051], [5.818, 1.536, 5.45], [7.659, 10.104, 5.335], [1.819, 3.884, 8.051], [4.148, 8.184, 5.999], [5.887, 1.155, 8.651], [1.2, 8.951, 6.059], [4.926, 4.071, 5.896], [9.696, 1.158, 8.391], [5.078, 9.391, 5.41], [10.121, 6.684, 11.928], [3.586, 6.481, 13.124], [1.77, 10.483, 6.071], [5.759, 2.565, 7.86], [2.691, 6.388, 14.466], [4.342, 2.452, 23.241], [0.342, 9.456, 21.652], [6.824, 2.378, 17.824], [1.51, 2.572, 17.928], [3.001, 3.998, 18.396], [7.008, 7.702, 22.138], [2.742, 4.053, 16.288], [4.344, 5.951, 23.24], [3.199, 0.703, 23.662], [9.24, 9.809, 19.168], [5.641, 7.7, 23.61], [8.99, 0.069, 16.404], [0.344, 5.954, 21.652], [5.592, 9.455, 21.654], [9.273, 7.625, 16.944], [0.389, 4.202, 23.607], [8.118, 2.452, 21.849], [8.12, 5.952, 21.847], [2.775, 8.123, 18.184], [6.782, 9.372, 17.988], [9.111, 2.142, 18.72], [6.767, 7.739, 20.074], [5.585, 5.869, 19.484], [4.381, 7.517, 19.401], [3.791, 9.882, 18.545], [8.448, 4.202, 23.66], [0.62, 6.028, 19.548], [5.589, 2.453, 21.654], [3.2, 7.703, 23.662], [4.084, 2.269, 18.356], [9.564, 7.156, 19.836], [0.339, 2.451, 21.649], [9.594, 2.451, 23.237], [3.198, 4.203, 23.665], [1.623, 4.188, 20.024], [5.64, 4.201, 23.61], [9.596, 9.451, 23.24], [6.522, 0.69, 19.906], [9.593, 5.951, 23.237], [0.392, 0.703, 23.609], [8.289, 7.922, 18.712], [1.757, 4.202, 22.136], [2.87, 9.453, 21.85], [0.371, 2.518, 19.486], [5.592, 5.952, 21.653], [4.75, 5.158, 17.753], [0.452, 3.329, 12.822], [1.42, 9.179, 16.889], [8.45, 0.704, 23.664], [4.344, 9.452, 23.239], [7.007, 0.702, 22.139], [4.357, 4.241, 19.969], [7.983, 0.613, 18.078], [5.421, 9.32, 19.518], [8.506, 4.51, 16.166], [2.867, 2.453, 21.851], [2.871, 5.951, 21.85], [5.619, 2.585, 19.526], [5.64, 0.704, 23.611], [1.756, 0.702, 22.135], [10.163, 9.054, 16.02], [3.967, 7.636, 16.663], [8.119, 9.453, 21.856], [1.759, 7.702, 22.136], [6.939, 4.148, 19.911], [8.45, 7.7, 23.664], [0.391, 7.704, 23.608], [7.006, 4.202, 22.136], [9.926, 4.54, 18.778], [3.767, 5.743, 16.085], [8.145, 4.082, 18.015], [5.033, 7.239, 13.171], [5.744, 3.075, 9.956], [9.951, 8.162, 14.201], [6.439, 6.737, 12.667], [1.672, 7.768, 19.946], [7.73, 7.572, 12.88], [7.292, 6.063, 18.193], [6.38, 4.399, 9.958], [7.147, 6.673, 15.55], [0.013, 9.964, 20.122], [3.06, 0.969, 16.499], [6.988, 8.414, 9.687], [2.042, 6.034, 17.967], [1.016, 0.646, 19.992], [0.446, 4.729, 15.066], [8.445, 2.686, 11.707]]}, "structure_after_r2SCAN": {"cell_angstrom": [10.5, 10.5, 29.0], "elements": "Si O Si O O Si Si O Si O O O O Si O Si O O O O Si O Si O O Si Si Si O O O O Si O O Si O O O Si O O O Si O Si O O O O O O O Si Si O O O O O O O Si Si Si O Si O O Si O O O Hf O O O Hf Hf O Hf O O O O O O O O O O Hf O O O Hf O O O Hf O O O O O Hf O O O Hf O Hf O Hf Hf O Hf O O O O O Hf Hf O Hf Hf O O O Hf O Hf Hf O O Hf O O O Hf O Hf Hf O Be O Be O O O O Ra Be Ra Be O O Ra Ra", "tags": "0000110001101111111110100001111010101101010011010100110011100000000011001221112122121221222111111121221122212212212212111222111122122112212221111111111111111111", "positions_angstrom": [[4.75, 7.036, 8.682], [2.42, 5.132, 5.936], [0.911, 1.338, 6.201], [9.968, 1.146, 5.432], [5.678, 2.732, 12.952], [7.251, 5.522, 9.323], [4.015, 5.354, 6.314], [6.361, 6.863, 8.892], [9.177, 10.267, 5.865], [0.563, 9.11, 9.738], [4.768, 0.556, 11.926], [8.077, 5.046, 8.035], [4.328, 4.919, 12.698], [4.65, 10.144, 10.583], [2.972, 2.378, 12.639], [9.618, 9.537, 10.344], [4.501, 6.98, 10.271], [4.457, 2.859, 10.574], [4.482, 0.553, 9.241], [2.293, 7.222, 9.541], [1.339, 3.811, 9.636], [4.184, 5.686, 7.923], [3.174, 7.674, 10.846], [8.884, 2.545, 8.147], [4.571, 6.675, 5.526], [6.017, 2.934, 6.289], [1.333, 4.062, 6.53], [5.675, 4.319, 13.377], [9.669, 9.31, 11.96], [5.922, 9.213, 10.345], [3.3, 9.269, 10.815], [9.097, 10.41, 7.505], [9.878, 5.954, 10.422], [2.568, 8.235, 5.545], [10.297, 4.403, 10.021], [8.727, 3.839, 7.174], [5.634, 4.524, 14.973], [8.44, 8.691, 9.703], [7.56, 3.459, 6.084], [9.634, 7.874, 12.794], [10.188, 4.301, 6.536], [7.035, 5.069, 12.902], [1.618, 2.688, 5.695], [0.97, 7.788, 8.898], [-0.128, 6.647, 9.077], [4.459, 2.149, 11.98], [4.386, 8.223, 7.622], [6.744, 1.706, 9.888], [6.209, 0.022, 7.541], [9.527, 0.656, 9.936], [0.701, 8.116, 7.363], [10.209, 9.089, 5.345], [2.175, 4.471, 10.888], [1.758, 3.116, 11.832], [6.171, 10.5, 5.911], [0.667, 1.459, 7.801], [8.269, 5.994, 10.482], [1.284, 2.344, 10.39], [2.875, 7.151, 12.322], [5.818, 1.536, 5.45], [7.659, 10.104, 5.335], [1.819, 3.884, 8.051], [4.148, 8.184, 5.999], [5.887, 1.155, 8.651], [1.2, 8.951, 6.059], [4.926, 4.071, 5.896], [9.696, 1.158, 8.391], [5.078, 9.391, 5.41], [10.325, 6.708, 11.788], [3.95, 6.398, 13.307], [1.77, 10.483, 6.071], [5.759, 2.565, 7.86], [3.169, 6.095, 14.697], [5.206, 1.72, 23.362], [1.206, 8.723, 21.774], [7.762, 1.657, 17.989], [2.484, 1.702, 18.045], [3.919, 3.19, 18.397], [7.872, 6.97, 22.26], [3.463, 3.477, 16.427], [5.208, 5.218, 23.361], [4.063, -0.03, 23.784], [10.129, 9.042, 19.32], [6.505, 6.968, 23.732], [9.864, -0.496, 16.581], [1.208, 5.222, 21.774], [6.456, 8.722, 21.776], [10.01, 7.029, 16.912], [1.253, 3.469, 23.729], [8.982, 1.72, 21.971], [8.984, 5.22, 21.969], [3.564, 7.582, 18.384], [7.667, 8.673, 18.119], [10.011, 1.432, 18.963], [7.655, 7.014, 20.187], [6.415, 5.174, 19.546], [5.231, 6.836, 19.519], [4.65, 9.264, 18.797], [9.312, 3.47, 23.782], [1.546, 5.281, 19.622], [6.453, 1.721, 21.775], [4.064, 6.971, 23.783], [5.094, 1.593, 18.303], [10.44, 6.318, 19.815], [1.203, 1.719, 21.771], [10.458, 1.719, 23.359], [4.061, 3.47, 23.787], [2.552, 3.451, 20.102], [6.504, 3.469, 23.732], [10.46, 8.719, 23.362], [7.415, -0.033, 20.056], [10.457, 5.219, 23.359], [1.256, -0.029, 23.731], [9.152, 7.189, 18.778], [2.621, 3.47, 22.258], [3.734, 8.721, 21.972], [1.329, 1.759, 19.582], [6.456, 5.219, 21.774], [5.519, 4.617, 17.781], [0.53, 3.307, 12.826], [2.192, 8.554, 17.043], [9.314, -0.028, 23.786], [5.208, 8.72, 23.361], [7.871, -0.03, 22.261], [5.262, 3.514, 19.996], [8.886, -0.092, 18.283], [6.304, 8.602, 19.65], [9.207, 3.709, 16.309], [3.731, 1.721, 21.973], [3.735, 5.219, 21.972], [6.518, 1.861, 19.632], [6.504, -0.028, 23.733], [2.62, -0.031, 22.257], [10.952, 8.484, 16.081], [4.751, 7.182, 16.829], [8.983, 8.72, 21.978], [2.623, 6.97, 22.258], [7.814, 3.435, 20.039], [9.314, 6.967, 23.786], [1.255, 6.971, 23.73], [7.87, 3.47, 22.258], [10.931, 3.796, 18.707], [4.294, 5.322, 16.27], [9.045, 3.368, 18.189], [5.399, 7.142, 13.362], [5.784, 3.071, 9.93], [10.524, 8.033, 14.146], [6.819, 6.663, 12.917], [2.51, 7.061, 20.11], [8.126, 7.45, 13.147], [8.141, 5.333, 18.31], [6.431, 4.389, 9.993], [7.801, 5.923, 15.696], [0.897, 9.212, 20.257], [4.033, 0.108, 16.528], [6.994, 8.429, 9.722], [2.837, 5.524, 17.994], [1.904, -0.109, 20.143], [1.102, 3.99, 15.36], [8.54, 2.78, 11.704]]}, "run_times": ["melt and quench of 2 cells with the learned potential PET-MAD, 64 runs (160 atoms): 2,158 to 6,108 s each on 4 vCPUs (AMD EPYC, Intel Xeon).", "r²SCAN relaxation, 128 runs (160 atoms): 242 to 1,417 s each on 16 vCPUs (AMD EPYC, Intel Xeon).", "HSE06 single point, 4 runs (160 atoms): 644 to 973 s each on 16 vCPUs (AMD EPYC, Intel Xeon)."]}